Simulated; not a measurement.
{"molecule": "CoBr3", "what": "The cross section and rate for the ionisation of cobalt tribromide by electrons, with its polarisability, in the gas", "formula": "Br3Co", "about": "Each species is calculated as one molecule in vacuum, in its lowest form found. Molecules are chosen to fill series, and some have never been made.", "series": ["The ions of MBr3, in the gas", "The ions of CoX3, in the gas", "The ions of CoCl₃₋ₙBrₙ, in the gas", "The ions of CoBrₙ, in the gas"], "method": {"structure": "The lowest form found of the neutral, a quintet, from starts that the learned potential OrbMol-v2 proposed. It was relaxed in ωB97X-D3(BJ), in PySCF.", "cross_section": "The binary-encounter-Bethe (BEB) model of Kim and Rudd (Phys. Rev. A 50, 3954), a formula with no fitted constant, on the binding and kinetic energies of Hartree–Fock orbitals from PySCF 2.15.1. Those are in def2-TZVP. The level with the largest share (94%) of the orbital that ωB97X-D3(BJ)'s ion lacks is moved to ωB97M-V's vertical ionisation energy, as is any that lies above that, and the others keep Hartree–Fock's energies, which are often too deep. The rates depend strongly on those levels, so they're rougher than the peak. It's the total over all the ions that a collision gives, but leaves out excitation followed by autoionisation. Orbitals of like energies are listed together. Atoms beyond Ne have that basis uncontracted, and SBKJC core potentials, after Huo and Kim (Chem. Phys. Lett. 319, 576). Ionisation from those cores is left out.", "on_G₀W₀'s_levels": "The same sum, on ωB97X-D3(BJ)'s orbitals in that basis, with their binding energies from PySCF's G₀W₀ (density-fitted, by analytic continuation), and with no level moved. Each estimates a band of the photoelectron spectrum, without spin–orbit coupling, though beyond about 20 eV a real band often breaks up into satellites. Levels that DFT puts deeper than 40 eV only keep DFT's energies, and are marked so. A level's make-up is Löwdin's, in the free atoms' orbitals. Each spin has levels of its own, which only roughly stand for the ion's multiplets.", "dipole_and_polarisability": "ωB97M-V without its VV10 term, in PySCF, with all electrons in x2c-TZVPPall and diffuse functions. The polarisability is the electronic part alone, from the dipole in small static fields."}, "checks_against_measurements": ["On 1 measured peak cross section of a transition metal's compound, BEB on Hartree–Fock's levels is off by 0.30 Å² (2.0%), but that is too few to judge. BEB on G₀W₀'s levels is off by 9.7%.", "The rates, and the cross sections away from the peak, aren't checked.", "On 23 measured first photoelectron bands of transition metals' compounds (mostly closed shells), G₀W₀ is off by a mean of 0.25 eV (2.6%) and at most 0.7 eV, which passes the limit of 5% that was set beforehand. Their deeper levels aren't checked.", "On 16 measured polarisabilities (of hydrides, halides, three metallocenes and OsO4), ωB97M-V is off by a mean of 0.31 Å³ (3.6%), which passes the limit of 6% that was set beforehand, as do its trends. It had no case like this one, so this counts as unchecked."], "vertical_ionisation_energy_eV": {"ωB97M-V": 10.24, "PBE0-D3(BJ)": 10.11, "r²SCAN-D4": 10.08, "B2GP-PLYP-D3(BJ)": 10.04, "CCSD(T)": 10.32}, "Hartree–Fock_orbitals_[binding_eV,kinetic_eV,electrons]": [[11.0, 18.8, 1, "moved to the ionisation energy"], [11.9, 20.4, 5], [11.9, 25.9, 2], [12.3, 16.5, 1], [12.5, 21.4, 2], [12.7, 16.8, 1], [13.5, 19.8, 2], [13.6, 36.7, 2], [14.6, 23.4, 1], [15.4, 20.6, 1], [21.4, 211.9, 1], [25.3, 221.4, 1], [27.0, 164.0, 2], [27.2, 237.9, 2], [28.3, 15.4, 3], [29.2, 24.5, 1], [29.3, 85.8, 2], [82.8, 114.9, 3], [95.8, 118.6, 3], [127.4, 60.6, 1], [138.4, 61.9, 1]], "BEB_cross_section_Å²": {"12 eV": 0.172, "15 eV": 2.23, "20 eV": 5.85, "30 eV": 10.1, "50 eV": 13.2, "70 eV": 13.6, "100 eV": 12.9, "200 eV": 10.0, "500 eV": 5.87, "1000 eV": 3.57}, "its_peak": {"eV": 66, "Å²": 13.6}, "BEB_rate_coefficient_for_Maxwellian_electrons_m³_per_s": {"kT = 2 eV": {"value": 2.9e-16, "with_the_methods'_highest_and_lowest_ionisation_energies": [2.9e-16, 3e-16]}, "kT = 3 eV": {"value": 2.8e-15, "with_the_methods'_highest_and_lowest_ionisation_energies": [2.8e-15, 2.8e-15]}, "kT = 5 eV": {"value": 2e-14, "with_the_methods'_highest_and_lowest_ionisation_energies": [2e-14, 2e-14]}, "kT = 10 eV": {"value": 1e-13, "with_the_methods'_highest_and_lowest_ionisation_energies": [1e-13, 1e-13]}}, "on_G₀W₀'s_levels": {"G₀W₀_levels_[binding_eV,kinetic_eV,electrons,make-up]": [[10.3, 19.1, 1, "100% Br 4p"], [10.8, 45.4, 2, "93% Br 4p"], [11.1, 19.3, 1, "100% Br 4p"], [11.2, 28.2, 2, "98% Br 4p"], [11.3, 16.8, 1, "98% Br 4p"], [11.3, 35.8, 2, "85% Br 4p"], [11.6, 19.6, 2, "96% Br 4p"], [11.9, 17.2, 1, "99% Br 4p"], [12.0, 88.5, 1, "47% Br 4p, 33% Co 3d"], [12.4, 20.5, 2, "97% Br 4p"], [12.5, 76.4, 2, "60% Br 4p, 37% Co 3d"], [13.4, 51.0, 1, "66% Br 4p"], [13.4, 140.8, 1, "64% Co 3d, 30% Br 4p"], [15.1, 189.9, 1, "84% Co 3d"], [15.8, 211.2, 4, "94% Co 3d"], [24.0, 15.1, 3, "94% Br 4s"], [24.5, 16.3, 2, "97% Br 4s"], [24.7, 14.4, 1, "85% Br 4s"], [71.1, 114.1, 3, "100% Co 3p", "DFT's"], [75.9, 116.2, 3, "100% Co 3p", "DFT's"], [109.4, 60.1, 1, "99% Co 3s", "DFT's"], [113.9, 60.8, 1, "99% Co 3s", "DFT's"]], "BEB_cross_section_Å²": {"12 eV": 0.57, "15 eV": 3.12, "20 eV": 6.84, "30 eV": 11.4, "50 eV": 14.8, "70 eV": 15.3, "100 eV": 14.7, "200 eV": 11.6, "500 eV": 6.91, "1000 eV": 4.23}, "its_peak": {"eV": 68, "Å²": 15.3}, "BEB_rate_coefficient_for_Maxwellian_electrons_m³_per_s": {"kT = 2 eV": 4.2e-16, "kT = 3 eV": 3.7e-15, "kT = 5 eV": 2.4e-14, "kT = 10 eV": 1.2e-13}, "agreement": "Its first level, at 10.28 eV, is within 1% of ωB97M-V's vertical ionisation energy without its spin–orbit shift. Its peak is 13% above that on Hartree–Fock's levels, and its rate at kT = 3 eV is 32% above theirs."}, "in_ωB97M-V": {"dipole_moment_D": 0.0, "mean_polarisability_Å³": 16.3}, "atoms_in_ωB97X-D3(BJ)_Å": "Co 0.000 0.000 0.000; Br -0.525 1.119 -1.848; Br -1.487 -0.204 1.640; Br 2.013 -0.920 0.210", "run_times": ["ωB97X-D3(BJ) relaxations of a neutral species, with its vibrations, and its single points in four functionals and with spin–orbit coupling, and its ions at that structure, its Hartree–Fock orbitals and its dipole in small fields, in PySCF (4 atoms): 1,599 s on 4 vCPUs (AMD EPYC).", "ωB97X-D3(BJ) single points of a neutral and its cation, with the neutral's Hartree–Fock orbitals and G0W0 levels, in PySCF (4 atoms): 239 s on 4 vCPUs (AMD EPYC)."]}